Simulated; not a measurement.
{"formula": "Ba2Mn5Ge4", "space_group": "C2/m", "property": "magnetic ground state among collinear orders", "method": {"name": "r²SCAN", "program": "dft", "known_error": "On metals of V to Ni other than oxides and halides in our tests, it told rightly whether a magnet has a net moment or is an antiferromagnet in 82 of 96, made strong magnets' net moments 14% too large on average, and gave moments to 13 of 22 that have no magnetic order. Its competing phases and elements may have used any of our builds. Put on one zero, their energies agreed within 0.13 meV per atom in nine of ten, but about one magnetic run in fifty ended in another state."}, "notes": ["The moments are spins alone, and a site's is that within a sphere whose radius is about 0.4 of its atom's shortest bond.", "A label such as Mn1 counts that element's sites, in the structure's order.", "The polarisation is averaged over about 0.1 eV.", "Moments that are too large can reverse the polarisation's sign, as they do in iron.", "In our tests r²SCAN made most magnetic metals' net moments too large, a few by over half. A weak moment can be several times too large, and even a large one may not be real.", "r²SCAN's large moments on Mn made several metals' volumes over 5% too large in our tests."], "caution": "Some of these results are doubtful; see the notes after them.", "values": {"magnetic_order": "ferrimagnetic", "kind_of_order_is_decided_in_this_method": false, "net_moment_μB_per_formula_unit": 3.56, "magnetisation_T": 0.17, "site_moments_μB": {"Mn1": -3.84, "Mn2": [3.71, -3.71], "Mn3": 3.69, "Ge1": [-0.06, -0.15], "Ge2": -0.05}, "spin_polarisation_at_fermi_level_percent": 29, "list_of_orders": [{"order": "spins opposed in none of the Mn1–Mn2 pairs at 2.62 Å, all of the Mn1–Mn3 pairs at 2.84 Å and all of the Mn3–Mn3 pairs at 6.36 Å", "energy_meV_per_magnetic_atom": -79}, {"order": "spins opposed in none of the Mn1–Mn2 pairs at 2.62 Å, all of the Mn1–Mn3 pairs at 2.84 Å and none of the Mn3–Mn3 pairs at 6.36 Å", "energy_meV_per_magnetic_atom": -74}, {"order": "the ground state's order (spins opposed in half of the Mn1–Mn2 pairs at 2.62 Å, all of the Mn1–Mn3 pairs at 2.84 Å and none of the Mn3–Mn3 pairs at 6.36 Å)", "energy_meV_per_magnetic_atom": -73}, {"order": "spins opposed in all of the Mn1–Mn2 pairs at 2.62 Å, all of the Mn1–Mn3 pairs at 2.84 Å and all of the Mn3–Mn3 pairs at 6.36 Å", "energy_meV_per_magnetic_atom": -53}, {"order": "parallel spins", "energy_meV_per_magnetic_atom": 0}]}, "structure": {"cell": {"a": 13.304, "b": 4.242, "c": 10.296, "beta": 121.09}, "sites": [["Ba", "4i", 0.3212, 0, 0.3615], ["Mn", "2a", 0, 0, 0], ["Mn", "4i", 0.1628, 0, 0.9279], ["Mn", "4i", 0.4746, 0, 0.8017], ["Ge", "4i", 0.0311, 0, 0.3288], ["Ge", "4i", 0.3489, 0, 0.9245]], "relaxed_in": "r²SCAN", "starting_structure": "a calculated one from the Open Quantum Materials Database"}, "ground_state": {"method": "r²SCAN", "program": "dft", "energy_above_hull_meV_per_atom": 42}, "notes_on_the_results": {"notes": ["By their coarse meshes of k-points, the list's energies can be several meV off.", "The magnetic order is undecided, since the lowest states are too close to rank with confidence. One of them has opposed spins and no net moment, and the values are for another. Spins are opposed in half of the Mn1–Mn2 pairs at 2.63 Å and in all of the Mn1–Mn3 pairs at 2.84 Å.", "This is the lowest state found from 30 collinear starts. The list's distances and energies, per Mn, are from rougher runs with fewer k-points, on the structure relaxed from parallel spins. With the two compared states relaxed and with the full k-points, this state lies 86 meV per Mn below parallel spins. The order that is lowest in the list ends 0.8 meV per Mn above this one. The list leaves out further states, from −60 up.", "In its magnetic order, a distortion shifts atoms by up to 0.05 Å, which is averaged out in the structure that is given."]}}